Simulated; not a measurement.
{"formula": "La2Mn2C3", "space_group": "C2/m", "property": "orbital make-up of the electronic states", "method": {"name": "r²SCAN, with Löwdin's projections of the states", "program": "our DFT code", "known_error": "In our tests on 61 crystals, our DFT code and VASP agreed within 0.05 eV on a centre and 1 point on a share nine times in ten, but another choice of orbitals often changes a share by 10 to 60% of itself, and typically moves a centre by 0.1 eV, or by 0.3 for an early metal's d and 0.7 for a metal's p."}, "notes": ["Our DFT code projects the states on free atoms' orbitals, made orthogonal by Löwdin's method, and our own script averages over energy, so counts and shares are approximate.", "A shell's centre is the mean energy of the middle 80% of its filled states, over all its element's atoms, and its marks are the means around their 10% and 90% points. Its count includes its share of the bonds, so a formally empty shell has one too.", "Energies are from the Fermi level, and states are counted down to −12 eV, or −17 for La 5d and C 2p. A shell may have gaps between its marks, so its centre is a mean and needn't be a level. Weight in a distant band can pull a mark far out, and the centre too.", "Densities of states are of both spins, and are converged to about 5%, except beside narrow peaks and in dips. Those at the Fermi level are averaged over about 0.1 eV, so beside a steep edge they take in its tail.", "The rest of the states lies in shells that aren't named, such as most elements' outer s, or in no orbital, as between the atoms. Most metals' empty p shells aren't projected on, so their neighbours' counts and shares take in part of that weight.", "The d shell of La is wide enough to take in part of the neighbours' states, so its weight in the filled states and at the Fermi level can be too high.", "The f shell of La is empty in the free atom, so its count is mixed in from other states, and its weight in the filled states and at the Fermi level depends much on the projection.", "The remaining notes are on the crystal's structure and ground state.", "r²SCAN can give a metal moments that are too large, or that the real one lacks, and can choose the wrong order."], "caution": "The crystal's structure or ground state is in some doubt; see the notes after the results.", "values": {"filled_shells": {"La 5d": {"electrons_per_atom": 2.1, "centre_eV": null, "lower_mark_eV": null, "upper_mark_eV": -0.5}, "La 4f": {"electrons_per_atom": 0.2, "centre_eV": -2.08, "lower_mark_eV": -6.5, "upper_mark_eV": -0.3}, "Mn 3d": {"electrons_per_atom": 5.7, "centre_eV": -2.72, "lower_mark_eV": -5.5, "upper_mark_eV": -0.6}, "C 2p": {"electrons_per_atom": 3.2, "centre_eV": -3.41, "lower_mark_eV": -4.9, "upper_mark_eV": -1.5}}, "states_at_the_fermi_level_per_eV_per_atom": 0.44, "mean_states_per_eV_per_atom_in_ranges_from_the_fermi_level": {"−1.5 to 0 eV": 0.56, "−0.3 to 0 eV": 0.45, "0 to 0.3 eV": 0.51, "0 to 1.5 eV": 0.61}, "shares_at_the_fermi_level_percent": {"Mn 3d": 49, "La 5d": 23, "C 2p": 17, "La 4f": 5, "the rest": 5}, "states_at_the_fermi_level_per_eV_per_atom_of_its_element": {"La 5d": 0.36, "La 4f": 0.082, "Mn 3d": 0.75, "C 2p": 0.17}}, "structure": {"cell": {"a": 11.596, "b": 3.527, "c": 6.593, "beta": 130.59}, "sites": [["La", "4i", 0.431, 0, 0.1924], ["Mn", "4i", 0.1993, 0, 0.3193], ["C", "2a", 0, 0, 0], ["C", "4i", 0.2062, 0, 0.6313]], "relaxed_in": "r²SCAN", "starting_structure": "a guess, made by putting other elements into a known structure and scaling its cell"}, "ground_state": {"method": "r²SCAN", "program": "our DFT code", "energy_above_hull_meV_per_atom": 91, "magnetic_order": "antiferromagnetic"}, "notes_on_the_results": {"notes": ["Part of La 5d lies far down, among the s bands, which pull its lower mark down to −9.9 eV, and can pull its centre too, which comes out at −3.20 eV, so neither is given as a value.", "Within 1.5 eV of the Fermi level the density of states, per eV and atom and averaged over about 0.1 eV, is highest (0.90) at +1.05 eV. Within 1.5 eV of the Fermi level it is lowest (0.42) at −0.10 eV.", "The remaining notes are on the crystal's structure and ground state.", "The crystal's relaxation moved far from the starting structure.", "Another structure of this formula, one from Alexandria in space group C2/m too but with its atoms arranged differently, lies 7 meV per atom below the crystal."]}, "run_times": {"this_property": ["Our DFT code, r²SCAN single point with density of states (7 atoms, 11×11×11 k-mesh, 20×20×20 k-mesh for the density of states, spin-polarised): 2.9 min on 16 vCPUs (AMD EPYC)."]}}